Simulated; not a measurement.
{"formula": "Hg2CdS3", "space_group": "Cc", "property": "lattice thermal conductivity", "of": {"temperature_K": 300}, "method": {"name": "the phonons' Boltzmann equation with three-phonon, four-phonon and isotope scattering, and wave-like tunnelling between branches, on forces from r²SCAN+rVV10", "program": "The DFT code, phono3py 4.13 and FourPhonon 1.3, with our own scripts for the force constants", "known_error": "In our tests near 300 K, some in PBEsol, crystals that were too anharmonic for this method or had imaginary modes came out at 0.3 to 4 times the measured value."}, "notes": ["Hg and Cd are ordered here on sites with like surroundings, over which a real sample may mix them at random. The conductivity is the ordered model's. Scattering by disorder is left out, so the disordered alloy's may be several times lower, above all where it mixes unlike masses.", "An element's sites are numbered in the order in which the structure lists them.", "Wavevectors q are in the reciprocal axes of the conventional cell. After ≡ comes the shortest equivalent one.", "The values leave out spin–orbit coupling."], "caution": "Some of these results are doubtful; see the notes after them.", "values": {"conductivity_W_per_m_K": null}, "structure": {"cell": {"a": 7.2, "b": 12.468, "c": 7.207, "beta": 109.52}, "sites": [["Hg", "4a", 0.0004, 0.0831, -0.0008], ["Hg", "4a", 0, 0.2507, 0.5], ["Cd", "4a", 0.4993, 0.0834, 0.4988], ["S", "4a", 0.3727, 0.4163, 0.1234], ["S", "4a", 0.3766, 0.0818, 0.1264], ["S", "4a", 0.3762, 0.249, 0.624]], "relaxed_in": "r²SCAN+rVV10", "starting_structure": "a calculated one from the Alexandria database"}, "ground_state": {"method": "r²SCAN+rVV10", "program": "dft", "energy_above_hull_meV_per_atom": 32, "magnetic_order": "none"}, "notes_on_the_results": {"notes": ["The conductivity isn't settled, since at 300 K the calculated widths of its phonons are on average 9.4% of their frequencies, and we trust this perturbation theory only up to 8%. Without four-phonon scattering, whose calculated rates are unsure once they are so high, the mean width would be 5.0%. The fitted force constants give no imaginary phonon.", "The solution itself came to 0.45 W/(m K), as a mean over directions. That and the figures below may be far off, and count as no values. In our tests, crystals that were too anharmonic mostly came out at 0.4 to 0.9 times their measured conductivities, but CuI at 4 times. The force constants were fitted to the forces in 142 randomly displaced supercells, with Born charges found by perturbation theory with r²SCAN.", "By direction, the solution came to 0.44 W/(m K) along a, 0.41 along b and 0.48 along c.", "The heat capacity is 1.53 MJ/(m³ K). In displacements as large as classical thermal motion's, the cubic forces are 26% of the harmonic ones. The strongest bonds set that figure, which says little of a loosely held atom. Over all the modes, most of which carry little heat, the phonons' widths are on average 9.4% of their frequencies, and would be 5.0% without four-phonon scattering. Four-phonon collisions make 38% of the scattering of those that carry the heat.", "Half of the heat is carried by phonons below 37 cm⁻¹, and nine tenths below 108, in a spectrum that reaches 296 and whose widest gap runs from 121 to 191. Half is carried by free paths of over 3.7 nm, in modes that hold 1.4% of the heat capacity. Half is carried by phonons that are faster than 1.3 km/s, and half by those that live longer than 2.3 ps. These medians follow whichever modes still carry the heat, so more scattering can raise them.", "By frequency, in steps of 25 cm⁻¹ from zero, the shares of the heat are 40, 15, 19, 14, 4, 0, 0, 0 and 3%, with 5% above 225. By branch, counted from the lowest at each wavevector, the first 6 carry 19, 18, 1, 1, 1 and 2%, and the other 30 together 57%.", "These are the 8 modes with the largest shares of the heat on this mesh of 810 wavevectors, each with its number of equivalent wavevectors, its frequency, speed and lifetime, and their joint share: branch 2 at q = (0, 1/5, 0), ×2, 11 cm⁻¹, 1.9 km/s, 37 ps, 3.0%; branch 1 at q = (1/9, 1/5, −1/9), ×4, 10 cm⁻¹, 1.8 km/s, 20 ps, 2.5%; branch 2 at q = (0, 1/5, 1/9), ×4, 14 cm⁻¹, 1.9 km/s, 16 ps, 2.3%; branch 2 at q = (1/9, 0, 0), ×2, 7 cm⁻¹, 1.3 km/s, 54 ps, 2.1%; branch 2 at q = (1/9, 1/5, 0), ×4, 14 cm⁻¹, 1.9 km/s, 13 ps, 1.9%; branch 2 at q = (0, 0, 1/9), ×2, 6 cm⁻¹, 1.4 km/s, 42 ps, 1.7%; branch 2 at q = (1/9, 1/5, −1/9), ×4, 11 cm⁻¹, 1.7 km/s, 15 ps, 1.7%; branch 1 at q = (0, 1/5, 1/9), ×4, 9 cm⁻¹, 1.3 km/s, 22 ps, 1.4%. The modes nearest Γ also stand for the longer waves that the mesh misses, so their shares, and those of the lowest frequencies, depend on the mesh. The four-phonon rates are sampled at random, so the lifetime and share of a mode that is scattered mostly that way can be far off.", "It would be 76% higher without four-phonon scattering, the same with one isotope of each element, and 1% lower by relaxation times, which treat every collision as resisting the flow. Tunnelling between modes gives 40% of it, or 0.18 W/(m K), which is left out of the shares of the heat above. Our own correction for the longest sound waves, which phono3py's mesh samples poorly, gives 6% of the conductivity. In grains of 100 nm, whose walls scatter every phonon, it is 0.42 W/(m K), or 93% as much. Of the heat in those grains, tunnelling aside, half is carried below 48 cm⁻¹ and nine tenths below 113, and the lowest three branches carry 32%. With the bulk crystal's tunnelling, the conductivity within such a grain is 0.41 W/(m K) along a, 0.39 along b and 0.45 along c. Tunnelling isn't calculated again for the mean values without four-phonon scattering, with one isotope of each element and in grains, but is held at 0.18 W/(m K).", "By the fitted force constants, the lowest optical mode at Γ is 19 cm⁻¹, moving the atoms mostly along a, with 90% of its kinetic energy on Hg (45% on Hg2 and 45% on Hg1); and the lowest mode of the waves that double the cell, at the zone-boundary point q = (1, 0, 0) ≡ (0, 1, 0), is 17 cm⁻¹, with 92% of its kinetic energy on Hg (92% on Hg2). Under 40 cm⁻¹ the fit can be off by tens of cm⁻¹, and can hide a weak instability.", "At 300 K its phonons are strongly damped. Heat then also shifts their frequencies, which is left out, and can change the value by a third or more. This cell is nearly made up of copies of a smaller one, whose branches it folds together, so tunnelling's share isn't settled. In our test, on structures that a learned potential relaxed and with its forces, practically pure MgO, Si and AlN in cells of 16 to 64 atoms got 11 to 25% less conductivity than in their own cells, and up to 22% of it counted as tunnelling, against under 1%.", "A separate calculation of its harmonic spectrum, by frozen waves, found no imaginary mode at its own wavevectors.", "The remaining notes are on the crystal's structure and ground state.", "In r²SCAN+rVV10, a gap as narrow as this crystal's is often half the real one, or less."]}, "run_times": {"this_property": ["Drawing of randomly displaced supercells: 1 s on 4 vCPUs (AMD EPYC).", "r²SCAN+rVV10 single point, 146 runs: from 18 s (36 atoms, 16 k-points) to 1.8 min (60 atoms, 24 k-points) on 16 vCPUs, summing to 98 min.", "r²SCAN DFPT permittivity and Born charges with their ground state (12 atoms, 135 k-points, further k-points of its own for the field's response): 2.2 min on 16 vCPUs (AMD EPYC).", "phono3py and FourPhonon, phonon Boltzmann transport with three-phonon scattering and randomly sampled four-phonon processes, after a fit of force constants to given forces (12 atoms, 810 three-phonon q-points): 9.9 min on 16 vCPUs (Intel Xeon).", "Together these used 29 vCPU-hours."]}}